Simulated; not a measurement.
{"formula": "NbSeCl3", "space_group": "P2/c", "property": "point defect", "of": {"defect": "O on Cl's site", "site": ["Cl", "4g", 0.2508, 0.0507, 0.8046]}, "method": {"name": "HSE06 supercell at one k-point, with the atoms held where r²SCAN+rVV10 left them after a search in PBEsol, and corrected for its size", "program": "VASP 6.6.1, with our DFT code for the band gap and the permittivities, and pydefect 0.10.1 for the correction"}, "notes": ["Charges from +1 to −3 were calculated, in a supercell of 80 atoms whose images lie 13.4 Å apart. There, at one mean-value k-point, away from Γ, VASP relaxed 18 defect structures with PBEsol, and then, with r²SCAN+rVV10, the best at each charge that the defect held. A relaxation stops, often at its first step in the second functional, once it is predicted to gain under 4 meV more in the first or 8 meV in the second, and that gain is counted. One that runs out of steps may have up to 50 meV left. The size correction (after Kumagai and Oba) uses a static permittivity of 4.6 to 8.7 by axis. Of three sites it is on the one that is lowest at a charge of −1, by 0.03 and 0.34 eV in PBEsol. Its other charges were started only there, and on another site its levels may differ.", "Only the nearest neighbours are listed, so longer bonds may be left out."], "caution": "Some of these results are doubtful; see the notes after them.", "structure": {"cell": {"a": 6.255, "b": 6.715, "c": 11.932, "beta": 98.67}, "sites": [["Nb", "4g", 0.0732, 0.145, 0.1459], ["Se", "4g", 0.1719, 0.429, 0.3016], ["Cl", "4g", 0.1563, 0.1793, 0.5446], ["Cl", "4g", 0.2508, 0.0507, 0.8046], ["Cl", "4g", 0.3612, 0.2905, 0.0673]], "relaxed_in": "r²SCAN+rVV10", "starting_structure": "a measured one from the Crystallography Open Database"}, "values": {"host_band_gap_eV": 1.81, "stable_charges": [1, 0, -1], "transition_levels": [{"charges": "+1/0", "above_valence_band_eV": 0.13, "below_conduction_band_eV": 1.68}, {"charges": "0/-1", "above_valence_band_eV": 1.12, "below_conduction_band_eV": 0.69}]}, "ground_state": {"method": "r²SCAN+rVV10", "program": "our DFT code", "energy_above_hull_meV_per_atom": 0, "magnetic_order": "none"}, "notes_on_the_results": {"notes": ["VASP then ran HSE06 on three of the defect's structures and on the perfect cell, with the atoms held. Those are the states that were stable in r²SCAN or might become so, and the hybrid hasn't tested any other charge. The valence-band top is the perfect cell's highest level, moved by r²SCAN's step from its k-point to the true top, and the gap of 1.8 eV is HSE06's by our DFT code.", "As the Fermi level rises through the gap, the defect's charge goes from +1 to 0, then −1. (+1/0) lies 0.13 eV above the valence-band top and 1.68 eV below the conduction-band bottom. (0/−1) lies 1.12 eV above the valence-band top and 0.69 eV below the conduction-band bottom.", "Counting from the valence-band top, the study from r²SCAN+rVV10's energies, in the same gap, has (+1/0) at 0.21 eV; (0/−1) at 1.16 eV.", "At a charge of −1, it has 2 Nb at 1.92 to 2.06 Å, where Cl had 2 Nb at 2.43 to 2.56 Å, and lies 0.6 Å off the site. At a charge of 0, with one unpaired electron and 83% of the atoms' spin on two Nb, it has 2 Nb at 1.88 to 2.08 Å, where Cl had 2 Nb at 2.43 to 2.56 Å, and lies 0.7 Å off the site. At a charge of +1, it has 2 Nb at 1.87 to 2.05 Å, where Cl had 2 Nb at 2.43 to 2.56 Å, and lies 0.9 Å off the site.", "At a charge of +1, HSE06 leaves a force of 1.1 eV/Å, net of any in the perfect cell, on an atom, so that state might gain up to some tenths of an eV by relaxing.", "The remaining notes are on the crystal's structure and ground state.", "At its size, the gap in r²SCAN+rVV10 is typically 20 to 40% too narrow, by our tests, and can be under half the real one."], "on_the_method": {"known_error": "Only two deep acceptors' levels were checked, which were 0.06 and 0.13 eV deeper than measured."}}, "run_times": {"this_property": ["Our DFT code, r²SCAN single point (20 atoms, 24 k-points): 12 s on 4 vCPUs (AMD EPYC).", "Our DFT code, r²SCAN single point (20 atoms, 90 k-points): 11 s on 16 vCPUs (AMD EPYC).", "Our DFT code, r²SCAN single point with band energies, 2 runs (20 atoms, 24 k-points): 15 s (bands at 33 k-points) and 19 s (bands at 76 k-points) on 16 vCPUs (AMD EPYC).", "Our DFT code, r²SCAN single point with band energies (20 atoms, 24 k-points, bands at 8 k-points): 16 s on 4 vCPUs (AMD EPYC).", "Our DFT code, HSE06 single point with band energies (20 atoms, 36 k-points, bands at 2 k-points): 4.6 min on 32 vCPUs (AMD EPYC).", "Our DFT code, r²SCAN single point with band energies (20 atoms, 50 k-points, bands at 4 k-points): 8 s on 16 vCPUs (AMD EPYC).", "Our DFT code, r²SCAN DFPT Γ-point phonons, permittivity and Born charges with their ground state (20 atoms, 48 k-points, further k-points of its own for the field's response): 2.5 min on 16 vCPUs (AMD EPYC).", "pydefect, finite-size charge corrections, 19 runs: 2 to 3 s each on 4 vCPUs, summing to 42 s.", "Its runs, timed or not, include those on the perfect crystal, and the semilocal search for the defect's structures."]}}